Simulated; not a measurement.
{"formula": "Sm2O3", "space_group": "C2/m", "property": "an insulator's quasiparticle gap, as photoemission measures it", "method": {"name": "a repeat of G₀W₀, starting from the crystal as relaxed in r²SCAN", "program": "Our DFT code for the ground state", "settings": {"start": "r²SCAN"}, "as_run": ["VASP couldn't repeat G₀W₀ from r²SCAN. VASP has no PAW file for GW of Sm."], "the_first_calculation_in_general": "One step of many-body perturbation theory corrects a starting functional's band edges for screened exchange and correlation. Excitons, phonons and spin–orbit coupling, which usually lower absorption edges, are left out. Started from r²SCAN it averaged 0.1 eV above 24 simple solids' measured gaps, and started from HSE06 0.3, scattering by 0.2. From r²SCAN, shallow filled d levels left gaps too narrow, by 1.4 eV in CuCl and 0.5 in ZnO, probably partly because our basis is incomplete. Our DFT code calculates the quasiparticle levels. Our own scripts extrapolate them in plane waves and k-points, interpolate the corrections onto the crystal's denser bands, and for heavy atoms may estimate spin–orbit coupling from its effect in r²SCAN.", "caveats": ["Our PAW files hold the 4f electrons of Sm in the core, as those of a trivalent ion, so its 4f moments and levels are left out unless a method treats that shell by name."]}, "structure": {"cell": {"a": 14.233, "b": 3.614, "c": 8.856, "beta": 99.92}, "sites": [["Sm", "4i", 0.1348, 0, 0.4879], ["Sm", "4i", 0.1904, 0, 0.1377], ["Sm", "4i", 0.4663, 0, 0.188], ["O", "2a", 0, 0, 0], ["O", "4i", 0.027, 0, 0.6558], ["O", "4i", 0.2963, 0, 0.3744], ["O", "4i", 0.3248, 0, 0.0279], ["O", "4i", 0.3712, 0, 0.7155]], "relaxed_in": "r²SCAN", "starting_structure": "a measured one from the Crystallography Open Database"}, "values": {}, "notes_on_the_results": {"notes": ["VASP couldn't repeat G₀W₀ from r²SCAN. VASP has no PAW file for GW of Sm."]}}